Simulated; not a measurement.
{"material": "amorphous SiO₂/largely crystalline HfO₂ with an oxide layer of 50% Ac and 50% Hg", "family": "dipole layers between amorphous silica and largely crystalline hafnia", "design": {"dopant": "Hg", "codopant": "Ac", "share": 50}, "added_cations_1e14_per_cm2": {"Ac": 3.63, "Hg": 3.63}, "method": "Learned potentials made this structure. NEP89 quenched the two films, and PET-MAD relaxed them, and then, with every mass set to 25 u, melted the middle of the stack at 5000 K, held it at 3200 K for 4.5 ps, cooled it to 1400 K in 9 ps and then to 100 K, and relaxed it. r²SCAN at 500 eV (PAW, Γ point, dipole correction) then relaxed it for up to 12 steps, towards 0.12 eV/Å. Atoms tagged 0 stayed where the potentials put them, and those tagged 2 moved as one body. The undoped stacks' and crystalline oxides' values were calculated beforehand in the DFT code, with the same PAW files. A threshold shift is the vacuum step of a blank, which is the same stack with a layer of HfO₂, less this stack's.", "check_against_measurements": "This method missed its check: for six elements, differences between mean shifts were 0.32 V off, where 0.25 was allowed and predicting no change gives 0.44. That supports a large change's direction, and not its size. The other quantities are unchecked. No measured shift was compared for Ac. No measured shift was compared for Hg.", "limits": "There is no silicon channel, gate metal or fixed charge, and the layer was put at the interface by hand. The potentials have no explicit long-range electrostatics. PET-MAD's energies favour large dipoles more than r²SCAN's do, so it probably exaggerates differences between layers. The slab's free faces can set its gap. The melt's height is fixed by an assumed volume for each oxide, which the added thickness mostly repeats.", "note": "This is one small glass. Its step scatters from glass to glass by 0.6 to 1.2 V, depending on the layer, so only the mean of many is a prediction. A state's shares are as the DFT code divides it among the atoms, and another division would give other shares.", "zero_of_the_shifts": "The blank only adds HfO₂ to HfO₂, which should shift nothing, yet its vacuum step lies 0.26 ± 0.05 V from that of the stack with no layer, for an unknown cause. So the zero of these shifts is unsure by about that much, and those from the blank were mostly more negative than the measured ones.", "r2SCAN": {"vacuum_step_hafnia_less_silica_eV": -1.566, "slab_gap_eV": 1.989, "highest_filled_state_shares": {"O": 0.91, "Si": 0.01, "Hf": 0.03, "Hg": 0.05, "Ac": 0.0}, "lowest_empty_state_shares": {"O": 0.46, "Si": 0.01, "Hf": 0.04, "Hg": 0.49, "Ac": 0.01}, "threshold_shift_V": -0.056, "largest_force_left_eV_per_angstrom": 0.932, "dopants": {"Ac": {"effective_coordination_number": 6.4, "oxygen_bond_angstrom": 2.585, "share_of_its_oxygens_on_Si": 0.25, "share_of_its_oxygens_on_Hf": 0.71}, "Hg": {"effective_coordination_number": 2.78, "oxygen_bond_angstrom": 2.113, "share_of_its_oxygens_on_Si": 0.27, "share_of_its_oxygens_on_Hf": 0.64}}, "Si_O_Si_bridges": 45, "oxygens_on_one_Si": 6, "O_O_bonds": 0}, "structure_from_the_learned_potentials": {"cell_angstrom": [10.5, 10.5, 29.0], "elements": "O Si O Si O O O Si Si Si Si O O O O O O O Si O O O O O O O O Si Si O O O Si Si Si Si O O O O O Si O Si Si O O Si O O O Si Si Si O O Si O O O O O O O O O O Si Si O O Si O O O O Hf O Hf O Hf O O O O O O O Hf O O O O Hf O Hf Hf Hf Hf Hf O O O O O O O O Hf Hf O O O O O O O O Hf Hf O O Hf O Hf O O Hf O Hf O Hf O O Hf O Hf O Hf Hf O Hf O O O O O Hg Hg O Ac O O Ac Ac O O Ac O Hg O Hg", "tags": "111000110111011110001100110111010010110011110001111000000001000001000001122112111111121221121221221122221211112111222112122222222112112122121122111111111111111111", "positions_angstrom": [[0.588, 6.145, 11.885], [1.881, 3.173, 11.02], [6.335, 2.787, 9.448], [8.991, 2.382, 6.218], [5.299, 9.043, 7.117], [9.316, 6.219, 5.132], [2.044, 4.167, 9.705], [8.666, 0.498, 11.281], [4.609, 7.704, 7.7], [9.634, 2.995, 12.33], [5.897, 4.312, 9.98], [1.774, 10.046, 9.84], [9.418, 9.768, 7.479], [10.214, 0.034, 11.501], [7.052, 5.347, 9.531], [4.083, 9.39, 11.712], [1.308, 8.617, 12.017], [3.86, 3.095, 8.005], [1.38, 1.75, 6.577], [6.755, 5.609, 5.124], [2.898, 5.447, 15.974], [4.574, 7.91, 9.296], [10.026, 8.776, 5.131], [5.055, 3.831, 5.865], [4.505, 4.955, 9.374], [8.484, 1.099, 9.798], [8.08, 2.36, 7.572], [4.463, 8.034, 10.929], [9.522, 5.916, 11.422], [5.789, 4.234, 11.589], [10.437, 7.407, 7.329], [8.511, 6.213, 19.222], [5.292, 5.45, 5.798], [2.692, 6.386, 6.149], [2.594, 0.807, 9.271], [8.342, 5.941, 8.757], [5.974, 7.623, 11.446], [9.569, 5.706, 9.795], [0.071, 2.704, 6.49], [8.96, 0.892, 5.513], [2.432, 3.621, 12.448], [0.645, 9.435, 10.783], [9.012, 4.517, 12.103], [7.303, 8.244, 12.173], [9.948, 10.167, 5.981], [8.339, 5.241, 7.317], [8.464, 3.611, 5.299], [7.348, 1.675, 8.818], [7.716, 9.718, 11.528], [7.062, 8.51, 13.738], [1.689, 9.822, 15.405], [4.161, 2.634, 6.483], [5.199, 0.071, 7.632], [8.218, 5.172, 5.698], [0.951, 0.298, 5.978], [2.693, 2.35, 5.811], [10.4, 7.28, 5.698], [2.547, 5.174, 7.242], [3.906, 0.121, 8.61], [10.262, 8.537, 9.78], [8.208, 7.57, 8.598], [5.4, 6.366, 7.165], [3.919, 6.022, 5.114], [6.625, 0.3, 8.339], [1.715, 1.569, 8.14], [2.739, 1.799, 10.565], [4.995, 1.237, 6.506], [9.597, 8.398, 8.329], [3.162, 4.442, 8.57], [3.12, 7.67, 7.043], [1.366, 6.71, 5.297], [1.92, 7.081, 12.195], [4.236, 0.213, 18.183], [1.836, 9.76, 23.881], [1.837, 6.262, 23.886], [10.228, 2.826, 13.779], [10.178, 4.434, 19.294], [1.834, 2.76, 23.882], [2.933, 9.437, 17.08], [7.299, 5.466, 17.1], [2.844, 0.286, 19.995], [3.348, 6.152, 19.556], [5.387, 1.066, 13.946], [4.219, 9.634, 15.516], [2.081, 4.265, 18.547], [4.241, 4.513, 21.872], [9.175, 5.85, 15.074], [9.49, 4.518, 21.871], [2.987, 8.011, 23.457], [2.749, 8.823, 19.433], [2.229, 2.551, 15.769], [9.494, 8.01, 21.872], [5.98, 6.37, 20.239], [2.983, 1.011, 23.454], [6.762, 1.013, 22.068], [8.945, 6.526, 16.906], [0.401, 9.76, 22.352], [5.652, 6.262, 22.356], [0.759, 8.121, 19.497], [4.586, 7.799, 19.419], [9.487, 1.017, 21.869], [1.516, 4.513, 22.067], [9.527, 9.764, 23.82], [9.525, 2.765, 23.822], [6.391, 8.27, 18.509], [9.529, 6.262, 23.828], [5.038, 4.398, 18.348], [7.508, 10.13, 20.12], [7.782, 8.111, 19.858], [3.799, 4.091, 19.761], [6.766, 4.514, 22.066], [7.124, 0.854, 17.704], [3.024, 2.207, 19.499], [9.449, 8.688, 18.891], [4.237, 1.012, 21.872], [7.088, 6.262, 23.885], [4.278, 9.763, 23.83], [5.626, 2.622, 20.194], [1.816, 2.396, 17.633], [8.232, 1.013, 23.454], [0.766, 9.989, 20.34], [4.278, 6.26, 23.825], [8.237, 8.011, 23.456], [1.521, 8.012, 22.066], [2.983, 4.51, 23.456], [7.085, 2.764, 23.883], [6.768, 8.011, 22.068], [5.648, 2.763, 22.356], [7.087, 9.761, 23.882], [5.952, 0.77, 19.262], [0.15, 5.625, 17.544], [5.649, 9.761, 22.357], [0.316, 2.808, 20.297], [4.919, 9.78, 20.33], [0.398, 2.763, 22.353], [1.33, 7.952, 17.546], [8.235, 4.513, 23.455], [1.512, 1.012, 22.065], [6.911, 4.873, 18.933], [0.4, 6.263, 22.356], [2.371, 6.762, 13.698], [2.364, 6.122, 17.65], [4.243, 8.018, 21.875], [4.275, 2.762, 23.824], [8.346, 3.535, 19.253], [10.424, 2.818, 17.758], [0.273, 2.84, 11.144], [10.333, 9.233, 15.755], [7.077, 5.922, 14.5], [0.513, 6.255, 20.217], [9.378, 1.03, 19.209], [1.663, 0.401, 18.121], [3.222, 6.961, 11.228], [3.219, 0.102, 13.546], [1.253, 4.403, 14.513], [8.536, 7.146, 11.88], [8.448, 1.829, 12.204], [6.541, 9.943, 15.657], [8.557, 8.479, 16.282], [4.486, 6.184, 14.352], [3.913, 7.656, 17.478], [5.648, 2.62, 12.739]]}, "structure_after_r2SCAN": {"cell_angstrom": [10.5, 10.5, 29.0], "elements": "O Si O Si O O O Si Si Si Si O O O O O O O Si O O O O O O O O Si Si O O O Si Si Si Si O O O O O Si O Si Si O O Si O O O Si Si Si O O Si O O O O O O O O O O Si Si O O Si O O O O Hf O Hf O Hf O O O O O O O Hf O O O O Hf O Hf Hf Hf Hf Hf O O O O O O O O Hf Hf O O O O O O O O Hf Hf O O Hf O Hf O O Hf O Hf O Hf O O Hf O Hf O Hf Hf O Hf O O O O O Hg Hg O Ac O O Ac Ac O O Ac O Hg O Hg", "tags": "111000110111011110001100110111010010110011110001111000000001000001000001122112111111121221121221221122221211112111222112122222222112112122121122111111111111111111", "positions_angstrom": [[0.706, 6.146, 11.82], [1.958, 3.133, 10.968], [6.329, 2.838, 9.479], [8.991, 2.382, 6.218], [5.299, 9.043, 7.117], [9.316, 6.219, 5.132], [2.025, 4.136, 9.669], [8.69, 0.503, 11.382], [4.609, 7.704, 7.7], [9.821, 2.99, 12.412], [5.894, 4.384, 9.972], [1.758, 10.0, 9.735], [9.418, 9.768, 7.479], [10.237, 0.05, 11.415], [7.027, 5.406, 9.486], [4.227, 9.551, 11.488], [1.301, 8.661, 11.97], [3.86, 3.095, 8.005], [1.38, 1.75, 6.577], [6.755, 5.609, 5.124], [4.003, 5.556, 15.362], [4.535, 7.876, 9.275], [10.026, 8.776, 5.131], [5.055, 3.831, 5.865], [4.479, 4.973, 9.387], [8.32, 1.094, 9.944], [8.08, 2.36, 7.572], [4.501, 8.112, 10.862], [9.652, 5.85, 11.376], [5.856, 4.489, 11.586], [10.437, 7.407, 7.329], [9.577, 6.335, 18.586], [5.292, 5.45, 5.798], [2.692, 6.386, 6.149], [2.588, 0.771, 9.235], [8.342, 5.941, 8.757], [6.032, 7.646, 11.308], [9.59, 5.643, 9.762], [0.071, 2.704, 6.49], [8.96, 0.892, 5.513], [2.652, 3.548, 12.332], [0.657, 9.437, 10.723], [9.143, 4.486, 12.128], [7.375, 8.085, 12.063], [9.948, 10.167, 5.981], [8.339, 5.241, 7.317], [8.464, 3.611, 5.299], [7.314, 1.699, 8.828], [7.828, 9.682, 11.871], [6.972, 7.925, 13.66], [2.497, 10.121, 14.999], [4.161, 2.634, 6.483], [5.199, 0.071, 7.632], [8.218, 5.172, 5.698], [0.951, 0.298, 5.978], [2.693, 2.35, 5.811], [10.4, 7.28, 5.698], [2.547, 5.174, 7.242], [3.906, 0.121, 8.61], [10.251, 8.504, 9.782], [8.208, 7.57, 8.598], [5.4, 6.366, 7.165], [3.919, 6.022, 5.114], [6.625, 0.3, 8.339], [1.715, 1.569, 8.14], [2.774, 1.74, 10.532], [4.995, 1.237, 6.506], [9.597, 8.398, 8.329], [3.162, 4.442, 8.57], [3.12, 7.67, 7.043], [1.366, 6.71, 5.297], [1.941, 7.18, 12.218], [5.506, 0.279, 17.251], [2.974, 9.966, 23.221], [2.975, 6.468, 23.226], [10.494, 2.917, 13.832], [11.339, 4.601, 18.647], [2.972, 2.966, 23.222], [3.885, 9.608, 16.498], [8.357, 5.652, 16.55], [3.832, 0.497, 19.483], [4.431, 6.358, 18.975], [6.124, 1.256, 13.804], [4.957, 9.538, 14.811], [3.258, 4.418, 17.933], [5.379, 4.718, 21.212], [10.185, 6.036, 14.746], [10.628, 4.724, 21.211], [4.124, 8.217, 22.797], [3.829, 9.073, 18.799], [3.335, 2.518, 15.182], [10.632, 8.216, 21.212], [7.101, 6.571, 19.597], [4.121, 1.216, 22.794], [7.899, 1.219, 21.409], [10.041, 6.857, 16.496], [1.538, 9.966, 21.692], [6.789, 6.468, 21.696], [1.838, 8.296, 18.903], [5.661, 8.012, 18.788], [10.625, 1.223, 21.209], [2.654, 4.718, 21.407], [10.665, 9.97, 23.16], [10.663, 2.971, 23.162], [7.479, 8.437, 17.861], [10.666, 6.468, 23.168], [6.13, 4.69, 17.7], [8.548, 10.295, 19.449], [8.83, 8.305, 19.252], [4.946, 4.3, 19.133], [7.903, 4.719, 21.406], [8.197, 1.172, 17.177], [4.398, 2.29, 18.797], [10.508, 8.691, 18.174], [5.375, 1.218, 21.212], [8.226, 6.468, 23.225], [5.416, 9.969, 23.17], [6.843, 2.998, 19.526], [3.016, 2.545, 17.042], [9.37, 1.218, 22.794], [1.78, 10.171, 19.692], [5.416, 6.466, 23.165], [9.375, 8.217, 22.796], [2.658, 8.217, 21.406], [4.121, 4.716, 22.796], [8.222, 2.97, 23.223], [7.906, 8.216, 21.408], [6.785, 2.969, 21.696], [8.224, 9.967, 23.222], [6.934, 1.038, 18.623], [1.297, 5.825, 16.935], [6.786, 9.967, 21.697], [1.541, 2.972, 19.611], [5.958, 10.019, 19.644], [1.536, 2.968, 21.693], [2.398, 8.108, 16.972], [9.373, 4.718, 22.795], [2.65, 1.217, 21.405], [8.003, 4.955, 18.42], [1.538, 6.469, 21.696], [2.33, 6.981, 13.745], [3.478, 6.293, 17.063], [5.381, 8.224, 21.215], [5.412, 2.968, 23.164], [9.527, 3.675, 18.606], [11.639, 3.091, 17.042], [0.37, 2.802, 11.171], [11.165, 9.454, 15.124], [7.88, 6.125, 14.56], [1.626, 6.425, 19.572], [10.453, 1.239, 18.542], [2.798, 0.616, 17.612], [3.319, 7.054, 11.353], [3.747, 0.729, 13.209], [1.669, 4.507, 14.415], [8.633, 7.077, 11.792], [8.64, 1.804, 12.371], [7.243, 10.245, 15.337], [9.397, 8.638, 15.557], [4.729, 7.318, 14.351], [4.963, 7.812, 16.886], [6.112, 2.911, 12.725]]}, "run_times": ["melt and quench of 2 cells with the learned potential PET-MAD, 64 runs (162 atoms): 2,187 to 12,971 s each on 4 vCPUs (AMD EPYC, Intel Xeon).", "r²SCAN relaxation, 117 runs (162 atoms): 395 to 4,771 s each on 16 vCPUs (AMD EPYC, Intel Xeon).", "HSE06 single point (162 atoms): 1,364 s on 16 vCPUs (AMD EPYC)."]}